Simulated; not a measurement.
{"material": "Hf₂Ni on α-Ga₂O₃(0001)", "family": "contacts to zinc oxide and gallium oxide", "design": {"semiconductor": "alpha-Ga2O3", "face": "(0001)", "contact": "Hf2Ni"}, "name": "Hf₂Ni on α-Ga₂O₃(0001)", "semiconductor": "alpha-Ga2O3", "semiconductor_face": "(0001)", "contact": "Hf2Ni", "contact_structure": "relaxed from COD 1524523", "contact_space_group": "I4/mcm", "spin": "none, so any magnetic order is left out", "terminating_element": null, "segregated_element": null, "method": "Periodic cells of alternating semiconductor and contact, each with two interfaces and its own orientation of the contact, which takes the strain. The learned potential PET-MAD chose each cell's endings and arrangement. Our DFT code then relaxed all but the semiconductor's middle in r²SCAN (PAW, 480 eV). A barrier joins r²SCAN's Fermi level to the bulk's HSE06 band edges through the electrostatic potential in that middle, with spin–orbit coupling in the valence edge. It and the interface energy are means of the cell's two interfaces. The interface energy is against the bulk semiconductor and the strained contact, whose strain energy is the learned potential's, at the chemical potentials given, which are in the middle of any range that is left free, and against the pure element for any added atoms. That with no reservoir has each cell at the potentials that favour it least, of those that the two crystals allow. A relaxation has settled once its forces are under 0.12 eV/Å and the next step promises under 0.03 eV, or once they are under 0.35 eV/Å and two steps have gained under 0.03 eV.", "check_against_measurements": {"summary": "This method failed its comparison with measurements on such contacts. Against published electron barriers of 28 contacts on ZnO and β-Ga₂O₃, it was 0.57 eV off (root mean square), and 0.28 eV too low on average. The difference between two contacts was 0.75 eV off, which is worse than the 0.25 eV of predicting none, as it makes barriers vary with the metal far more than measured ones do. Compounds and interface energies are unchecked. That comparison came before the search was made to favour stoichiometric faces, and a rerun of most of its cases was still worse than predicting none. The calculated gaps of ZnO and β-Ga₂O₃ are only 2.50 and 4.19 eV, against a measured 3.35 (as quoted in Allen's thesis, University of Canterbury, 2008) and 4.88 (as quoted by Mock et al., Physical Review B 96, 245205, 2017), so hole barriers are probably too low. So these values are this method's, and aren't known to be a real contact's.", "properties": {}}, "notes": ["every interface is clean and at 0 K; the search lets the outer 3 to 4 Å of each crystal mix, which for a reactive metal can take up most or all of the contact, as that may be only 11 Å thick", "the search is short and can miss the lowest arrangement, and the barriers have no image lowering or band bending", "the k-mesh is shifted to leave out the zone's centre, so states at a band's very edge aren't sampled; a negative barrier means that the Fermi level lies in the band, and its size is rough", "VASP supplied the band edges' small steps from the k-mesh to the true extrema, and the spin–orbit shift", "in choosing the cells, any more or less O than a stoichiometric face has was priced at whichever end of the semiconductor's range of chemical potentials favours it least"], "caution": "Some of these results are doubtful; see the notes after them.", "electron_barrier_eV": -0.22, "hole_barrier_eV": 4.84, "hse06_band_gap_eV": 4.62, "interface_energy_J_per_m2": -4.73, "interface_energy_with_no_reservoir_J_per_m2": -1.75, "values_are": "means over the cells", "cells_without_a_result": 0, "barrier_standard_error_eV": 0.28, "barrier_standard_error_is": "from the difference between a cell's two interfaces", "chemical_potentials_against_the_elements_eV": {"Ga": -2.59, "O": -1.72, "Hf": -0.24, "Ni": -0.48}, "cells": [{"contact_face": "(110)", "contact_strains_percent": [-4.2, -4.8], "area_angstrom2": 43.0, "formula": "Ga39Hf19Ni8O67", "electron_barrier_eV": -0.39, "hole_barrier_eV": 5.01, "interface_energy_J_per_m2": -4.53, "rough_electron_barriers_at_the_semiconductors_upper_and_lower_faces_from_the_field_in_its_middle_eV": [0.16, -0.93], "k_mesh": [6, 4, 1], "largest_force_eV_per_angstrom": 0.093, "relaxation_settled": true, "thickest_mixed_layer_angstrom": 1.9, "contact_atoms": 27, "contact_atoms_over_3.6_angstrom_from_the_semiconductors": 5, "structure_from_the_learned_potential": {"lattice_angstrom": [[4.984, 0.0, 0.0], [0.0, 8.633, 0.0], [1.323, -1.815, 34.927]], "species": ["Ni", "Ni", "Ni", "Ni", "Ga", "Hf", "O", "Hf", "Hf", "Hf", "O", "O", "O", "O", "O", "O", "Ga", "Ga", "Ga", "Ga", "O", "O", "O", "O", "O", "O", "Ga", "Ga", "Ga", "Ga", "O", "O", "O", "O", "O", "O", "Ga", "Ga", "Ga", "Ga", "O", "O", "O", "O", "O", "O", "Ga", "Ga", "Ga", "Ga", "O", "O", "O", "O", "O", "O", "Ga", "Ga", "Ga", "Ga", "O", "O", "O", "O", "O", "O", "Ga", "Ga", "Ga", "Ga", "O", "O", "O", "O", "O", "O", "Ga", "Ga", "Ga", "Ga", "O", "O", "O", "O", "O", "O", "Ga", "Ga", "Ga", "Ga", "O", "O", "O", "O", "O", "O", "Ga", "Ga", "Ga", "Ga", "O", "O", "O", "O", "O", "Ga", "O", "Ga", "Hf", "O", "O", "O", "O", "O", "O", "Hf", "Hf", "Hf", "Hf", "Hf", "Hf", "Ni", "Ni", "Ni", "Ni", "Hf", "Hf", "Hf", "Hf", "Hf", "Hf", "Hf", "Hf"], "cartesian_positions_angstrom": [[2.203, 5.134, -14.882], [4.601, 0.973, -14.833], [3.459, 7.29, -14.746], [0.984, 3.111, -14.73], [4.629, 5.151, -14.271], [2.192, 0.979, -13.796], [1.622, 7.682, -13.661], [4.656, 2.525, -12.604], [4.827, 7.807, -12.568], [2.142, 4.862, -12.322], [3.476, 0.63, -11.963], [1.015, 1.149, -11.861], [2.995, 3.172, -11.542], [3.499, 6.258, -11.387], [1.11, 6.625, -11.354], [0.524, 3.956, -11.163], [2.448, 1.478, -10.569], [4.914, 5.639, -10.279], [2.449, 7.062, -9.874], [0.054, 2.938, -9.533], [1.736, 0.072, -9.283], [4.056, 1.409, -9.248], [4.215, 7.063, -9.039], [1.81, 2.686, -9.027], [1.516, 5.656, -8.987], [4.155, 4.45, -8.947], [0.018, 8.619, -8.241], [2.472, 4.301, -8.045], [2.493, 1.422, -7.578], [4.974, 5.776, -7.474], [0.731, 1.313, -6.886], [3.466, 8.616, -6.87], [0.787, 7.35, -6.819], [3.271, 2.971, -6.804], [0.954, 4.286, -6.768], [3.237, 5.626, -6.73], [-0.007, 2.85, -5.885], [2.5, 7.214, -5.898], [4.991, -0.007, -5.334], [2.49, 4.325, -5.24], [1.747, 8.526, -4.566], [4.222, 1.553, -4.56], [1.518, 2.856, -4.547], [4.237, 4.184, -4.524], [1.714, 5.899, -4.533], [4.015, 7.189, -4.556], [2.492, 1.439, -3.657], [0.0, 5.755, -3.657], [0.0, 2.878, -3.064], [2.492, 7.194, -3.064], [0.757, 4.445, -2.24], [3.249, 2.75, -2.24], [0.979, 1.439, -2.24], [3.249, 0.128, -2.24], [0.757, 7.066, -2.24], [3.471, 5.755, -2.24], [2.492, 4.316, -1.417], [0.0, 0.0, -1.417], [2.492, 1.439, -0.823], [0.0, 5.755, -0.823], [4.228, 1.311, 0.0], [1.736, 3.006, 0.0], [4.005, 4.316, 0.0], [1.736, 5.627, 0.0], [4.228, 7.322, 0.0], [1.513, 8.633, 0.0], [0.0, 2.878, 0.823], [2.492, 7.194, 0.823], [2.492, 4.316, 1.417], [4.984, 8.633, 1.417], [3.249, 5.884, 2.24], [0.757, 4.188, 2.24], [3.471, 2.878, 2.24], [0.757, 1.567, 2.24], [3.249, 8.505, 2.24], [0.979, 7.194, 2.24], [0.0, 5.755, 3.064], [2.492, 1.439, 3.064], [0.0, 2.878, 3.657], [2.492, 7.194, 3.657], [1.727, 2.753, 4.518], [4.233, 4.446, 4.541], [1.525, 5.754, 4.521], [4.22, 7.056, 4.538], [1.735, 0.118, 4.515], [4.007, 1.445, 4.495], [2.488, 4.316, 5.303], [4.98, 8.635, 5.288], [0.01, 5.74, 5.902], [2.495, 1.451, 5.864], [3.493, 0.051, 6.739], [3.273, 2.991, 6.752], [0.773, 1.293, 6.749], [0.984, 4.308, 6.803], [0.793, 7.242, 6.802], [3.248, 5.629, 6.875], [0.004, 2.833, 7.577], [2.554, 7.279, 7.572], [2.525, 4.252, 8.127], [0.038, 0.016, 8.126], [1.62, 2.706, 8.917], [3.992, 7.276, 8.942], [1.677, 8.318, 8.989], [4.279, 4.112, 9.009], [4.296, 1.48, 9.137], [4.929, 5.859, 9.405], [1.657, 5.172, 9.59], [2.541, 1.181, 9.588], [0.652, 3.409, 10.624], [1.718, 1.592, 11.257], [4.668, 5.502, 11.26], [3.882, 3.045, 11.58], [4.623, 8.266, 12.479], [2.684, 6.633, 12.56], [1.419, 4.237, 12.461], [3.362, 4.699, 12.706], [0.759, 6.492, 12.729], [1.233, 0.77, 13.118], [3.759, 1.687, 13.116], [3.418, 7.626, 14.307], [0.999, 3.447, 14.43], [3.486, 3.416, 15.159], [1.022, 7.677, 15.317], [4.709, 5.587, 15.1], [2.331, 1.22, 15.387], [2.222, 5.551, 16.258], [4.794, 1.201, 16.187], [2.252, 2.699, 17.641], [4.733, 6.955, 17.744], [4.728, 4.109, 17.658], [2.265, 8.42, 17.771], [4.762, 1.248, 19.192], [2.214, 5.528, 19.277]]}, "structure_relaxed_in_r2scan": {"lattice_angstrom": [[4.984, 0.0, 0.0], [0.0, 8.633, 0.0], [1.352, -1.803, 34.936]], "species": ["Ni", "Ni", "Ni", "Ni", "Ga", "Hf", "O", "Hf", "Hf", "Hf", "O", "O", "O", "O", "O", "O", "Ga", "Ga", "Ga", "Ga", "O", "O", "O", "O", "O", "O", "Ga", "Ga", "Ga", "Ga", "O", "O", "O", "O", "O", "O", "Ga", "Ga", "Ga", "Ga", "O", "O", "O", "O", "O", "O", "Ga", "Ga", "Ga", "Ga", "O", "O", "O", "O", "O", "O", "Ga", "Ga", "Ga", "Ga", "O", "O", "O", "O", "O", "O", "Ga", "Ga", "Ga", "Ga", "O", "O", "O", "O", "O", "O", "Ga", "Ga", "Ga", "Ga", "O", "O", "O", "O", "O", "O", "Ga", "Ga", "Ga", "Ga", "O", "O", "O", "O", "O", "O", "Ga", "Ga", "Ga", "Ga", "O", "O", "O", "O", "O", "Ga", "O", "Ga", "Hf", "O", "O", "O", "O", "O", "O", "Hf", "Hf", "Hf", "Hf", "Hf", "Hf", "Ni", "Ni", "Ni", "Ni", "Hf", "Hf", "Hf", "Hf", "Hf", "Hf", "Hf", "Hf"], "cartesian_positions_angstrom": [[2.157, 5.149, -14.902], [4.569, 0.974, -14.776], [3.405, 7.285, -14.731], [0.95, 3.146, -14.705], [4.591, 5.179, -14.234], [2.132, 0.978, -13.786], [1.63, 7.672, -13.628], [4.618, 2.5, -12.605], [4.812, 7.804, -12.574], [2.124, 4.86, -12.364], [3.463, 0.646, -11.958], [0.995, 1.175, -11.804], [3.032, 3.212, -11.452], [3.48, 6.275, -11.368], [1.092, 6.642, -11.324], [0.525, 3.962, -11.153], [2.44, 1.512, -10.568], [4.893, 5.63, -10.292], [2.43, 7.075, -9.884], [0.045, 2.944, -9.568], [1.747, 0.088, -9.215], [4.038, 1.428, -9.189], [4.208, 7.055, -9.0], [1.787, 2.704, -8.976], [1.512, 5.674, -8.955], [4.175, 4.454, -8.905], [0.016, 8.621, -8.248], [2.469, 4.304, -8.05], [2.494, 1.416, -7.593], [4.977, 5.78, -7.487], [0.743, 1.302, -6.818], [3.472, 8.626, -6.813], [0.781, 7.346, -6.769], [3.254, 2.976, -6.752], [0.962, 4.305, -6.713], [3.246, 5.62, -6.692], [-0.007, 2.853, -5.891], [2.503, 7.212, -5.901], [4.992, -0.003, -5.345], [2.489, 4.322, -5.257], [1.741, 8.514, -4.514], [4.231, 1.556, -4.51], [1.512, 2.866, -4.497], [4.227, 4.18, -4.478], [1.729, 5.894, -4.482], [4.012, 7.198, -4.509], [2.492, 1.439, -3.657], [0.0, 5.755, -3.657], [0.0, 2.878, -3.064], [2.492, 7.194, -3.064], [0.757, 4.445, -2.24], [3.249, 2.75, -2.24], [0.979, 1.439, -2.24], [3.249, 0.128, -2.24], [0.757, 7.066, -2.24], [3.471, 5.755, -2.24], [2.492, 4.316, -1.417], [0.0, 0.0, -1.417], [2.492, 1.439, -0.823], [0.0, 5.755, -0.823], [4.228, 1.311, 0.0], [1.736, 3.006, 0.0], [4.005, 4.316, 0.0], [1.736, 5.627, 0.0], [4.228, 7.322, 0.0], [1.513, 8.633, 0.0], [0.0, 2.878, 0.823], [2.492, 7.194, 0.823], [2.492, 4.316, 1.417], [4.984, 8.633, 1.417], [3.249, 5.884, 2.24], [0.757, 4.188, 2.24], [3.471, 2.878, 2.24], [0.757, 1.567, 2.24], [3.249, 8.505, 2.24], [0.979, 7.194, 2.24], [0.0, 5.755, 3.064], [2.492, 1.439, 3.064], [0.0, 2.878, 3.657], [2.492, 7.194, 3.657], [1.737, 2.753, 4.482], [4.224, 4.449, 4.5], [1.519, 5.747, 4.478], [4.227, 7.058, 4.494], [1.729, 0.126, 4.475], [4.004, 1.44, 4.463], [2.484, 4.318, 5.315], [4.983, 8.633, 5.292], [0.003, 5.738, 5.903], [2.493, 1.451, 5.874], [3.488, 0.026, 6.682], [3.272, 2.995, 6.717], [0.758, 1.307, 6.705], [0.978, 4.3, 6.74], [0.801, 7.262, 6.735], [3.233, 5.634, 6.801], [-0.0, 2.845, 7.609], [2.55, 7.268, 7.583], [2.52, 4.266, 8.127], [0.036, 0.018, 8.107], [1.594, 2.748, 8.888], [4.018, 7.257, 8.872], [1.696, 8.377, 8.917], [4.27, 4.129, 8.97], [4.262, 1.487, 9.045], [4.922, 5.858, 9.458], [1.69, 5.302, 9.457], [2.527, 1.234, 9.591], [0.613, 3.386, 10.706], [1.661, 1.626, 11.197], [4.75, 5.396, 11.246], [3.896, 2.977, 11.612], [4.834, 8.013, 12.34], [2.74, 6.605, 12.395], [1.457, 4.17, 12.494], [3.393, 4.713, 12.718], [0.866, 6.351, 12.832], [1.183, 0.711, 12.998], [3.761, 1.871, 13.396], [3.439, 7.674, 14.11], [1.02, 3.499, 14.534], [3.487, 3.453, 15.297], [1.036, 7.717, 15.277], [4.685, 5.635, 15.167], [2.258, 1.211, 15.419], [2.224, 5.677, 16.25], [4.727, 1.125, 16.252], [2.252, 2.705, 17.628], [4.711, 6.972, 17.797], [4.772, 4.128, 17.686], [2.236, 8.431, 17.871], [4.766, 1.282, 19.212], [2.202, 5.544, 19.292]]}}, {"contact_face": "(112)", "contact_strains_percent": [-4.2, -4.4], "area_angstrom2": 43.0, "formula": "Ga39Hf21Ni10O68", "electron_barrier_eV": -0.05, "hole_barrier_eV": 4.67, "interface_energy_J_per_m2": -4.92, "rough_electron_barriers_at_the_semiconductors_upper_and_lower_faces_from_the_field_in_its_middle_eV": [0.05, -0.14], "k_mesh": [6, 4, 1], "largest_force_eV_per_angstrom": 0.325, "relaxation_settled": true, "thickest_mixed_layer_angstrom": 1.8, "contact_atoms": 31, "contact_atoms_over_3.6_angstrom_from_the_semiconductors": 13, "structure_from_the_learned_potential": {"lattice_angstrom": [[4.984, 0.0, 0.0], [0.0, 8.633, 0.0], [1.849, 0.166, 36.741]], "species": ["Hf", "Ni", "Hf", "Ni", "Ni", "Hf", "Ni", "Hf", "Hf", "Hf", "O", "O", "O", "O", "O", "O", "Hf", "Ga", "Ga", "Ga", "O", "O", "O", "O", "O", "O", "Ga", "Ga", "Ga", "Ga", "O", "O", "O", "O", "O", "O", "Ga", "Ga", "Ga", "Ga", "O", "O", "O", "O", "O", "O", "Ga", "Ga", "Ga", "Ga", "O", "O", "O", "O", "O", "O", "Ga", "Ga", "Ga", "Ga", "O", "O", "O", "O", "O", "O", "Ga", "Ga", "Ga", "Ga", "O", "O", "O", "O", "O", "O", "Ga", "Ga", "Ga", "Ga", "O", "O", "O", "O", "O", "O", "Ga", "Ga", "Ga", "Ga", "O", "O", "O", "O", "O", "O", "Ga", "Ga", "Ga", "Ga", "O", "O", "O", "O", "O", "O", "Ga", "Ga", "Ga", "Ga", "O", "O", "O", "O", "O", "O", "Hf", "Hf", "Hf", "O", "Hf", "Ni", "O", "Ni", "Hf", "Hf", "Ni", "Hf", "Hf", "Ni", "Hf", "Hf", "Ni", "Hf", "Hf", "Ni", "Hf", "Hf"], "cartesian_positions_angstrom": [[1.106, 3.663, -15.487], [3.682, 2.848, -15.498], [1.177, 6.662, -15.248], [3.644, 7.41, -15.131], [4.177, 5.12, -14.333], [2.306, 0.799, -14.07], [2.579, 3.304, -13.595], [4.772, 7.861, -12.663], [4.835, 2.728, -12.545], [2.056, 5.43, -12.452], [1.068, 0.895, -12.323], [3.538, 0.812, -12.213], [0.399, 4.532, -11.675], [2.875, 3.436, -11.677], [3.462, 6.558, -11.378], [1.037, 6.96, -11.298], [2.302, 1.643, -10.731], [4.865, 5.726, -10.306], [2.409, 7.165, -9.784], [4.952, 2.768, -9.767], [1.593, 0.143, -9.302], [4.178, 4.391, -9.07], [1.5, 5.693, -9.049], [3.876, 1.343, -9.041], [4.164, 7.049, -8.971], [1.757, 2.777, -8.981], [4.955, 8.623, -8.167], [2.482, 4.322, -8.11], [2.506, 1.469, -7.559], [4.972, 5.758, -7.495], [0.747, 1.308, -6.839], [0.779, 7.339, -6.813], [3.444, 8.625, -6.79], [3.229, 5.626, -6.766], [0.965, 4.311, -6.765], [3.266, 3.017, -6.763], [0.004, 2.868, -5.895], [2.489, 7.205, -5.892], [4.981, -0.001, -5.311], [2.497, 4.316, -5.279], [1.737, 8.515, -4.535], [4.222, 1.565, -4.538], [1.516, 2.862, -4.536], [4.237, 4.192, -4.516], [1.726, 5.891, -4.528], [4.012, 7.186, -4.537], [2.492, 1.439, -3.657], [0.0, 5.755, -3.657], [0.0, 2.878, -3.064], [2.492, 7.194, -3.064], [0.757, 4.445, -2.24], [3.249, 2.75, -2.24], [0.979, 1.439, -2.24], [3.249, 0.128, -2.24], [0.757, 7.066, -2.24], [3.471, 5.755, -2.24], [2.492, 4.316, -1.417], [0.0, 0.0, -1.417], [2.492, 1.439, -0.823], [0.0, 5.755, -0.823], [4.228, 1.311, 0.0], [1.736, 3.006, 0.0], [4.005, 4.316, 0.0], [1.736, 5.627, 0.0], [4.228, 7.322, 0.0], [1.513, 8.633, 0.0], [0.0, 2.878, 0.823], [2.492, 7.194, 0.823], [2.492, 4.316, 1.417], [4.984, 8.633, 1.417], [3.249, 5.884, 2.24], [0.757, 4.188, 2.24], [3.471, 2.878, 2.24], [0.757, 1.567, 2.24], [3.249, 8.505, 2.24], [0.979, 7.194, 2.24], [0.0, 5.755, 3.064], [2.492, 1.439, 3.064], [0.0, 2.878, 3.657], [2.492, 7.194, 3.657], [1.722, 2.758, 4.529], [4.241, 4.441, 4.533], [1.522, 5.757, 4.536], [4.221, 7.056, 4.531], [1.729, 0.12, 4.515], [4.007, 1.45, 4.504], [2.503, 4.319, 5.31], [4.972, 8.636, 5.29], [0.002, 5.746, 5.895], [2.489, 1.443, 5.872], [3.484, 0.038, 6.726], [3.226, 2.996, 6.761], [0.781, 1.294, 6.767], [0.778, 7.284, 6.802], [3.246, 5.601, 6.813], [0.952, 4.319, 6.846], [2.529, 7.241, 7.517], [4.954, 2.828, 7.534], [0.047, 0.034, 8.147], [2.463, 4.24, 8.162], [3.976, 7.234, 8.856], [4.23, 4.116, 9.007], [4.254, 1.555, 9.01], [1.572, 2.811, 9.097], [1.688, 8.424, 9.115], [1.764, 5.781, 9.223], [4.927, 5.771, 9.422], [2.545, 1.333, 9.937], [0.061, 2.91, 10.362], [2.578, 7.048, 10.495], [4.036, 5.948, 11.05], [3.314, 8.607, 11.165], [3.464, 2.463, 11.382], [1.056, 1.511, 11.46], [0.947, 4.087, 11.607], [1.533, 6.942, 12.123], [4.458, 0.827, 12.5], [0.076, 5.582, 12.707], [2.022, 2.871, 12.926], [3.415, 4.43, 13.258], [1.928, 7.972, 13.877], [4.398, 2.931, 14.236], [1.09, 4.233, 14.308], [4.394, 7.429, 14.42], [2.882, 5.282, 15.051], [4.287, 0.968, 15.672], [3.123, 3.087, 16.619], [0.527, 6.772, 16.686], [0.625, 3.752, 16.406], [2.995, 7.496, 16.596], [1.787, 0.951, 17.534], [3.052, 5.265, 18.117], [1.806, 7.402, 19.042], [4.295, 2.42, 18.918], [4.283, 8.138, 19.086], [1.772, 3.156, 18.938], [0.491, 5.328, 19.943], [1.745, 0.931, 20.594]]}, "structure_relaxed_in_r2scan": {"lattice_angstrom": [[4.984, 0.0, 0.0], [0.0, 8.633, 0.0], [1.768, 0.005, 36.589]], "species": ["Hf", "Ni", "Hf", "Ni", "Ni", "Hf", "Ni", "Hf", "Hf", "Hf", "O", "O", "O", "O", "O", "O", "Hf", "Ga", "Ga", "Ga", "O", "O", "O", "O", "O", "O", "Ga", "Ga", "Ga", "Ga", "O", "O", "O", "O", "O", "O", "Ga", "Ga", "Ga", "Ga", "O", "O", "O", "O", "O", "O", "Ga", "Ga", "Ga", "Ga", "O", "O", "O", "O", "O", "O", "Ga", "Ga", "Ga", "Ga", "O", "O", "O", "O", "O", "O", "Ga", "Ga", "Ga", "Ga", "O", "O", "O", "O", "O", "O", "Ga", "Ga", "Ga", "Ga", "O", "O", "O", "O", "O", "O", "Ga", "Ga", "Ga", "Ga", "O", "O", "O", "O", "O", "O", "Ga", "Ga", "Ga", "Ga", "O", "O", "O", "O", "O", "O", "Ga", "Ga", "Ga", "Ga", "O", "O", "O", "O", "O", "O", "Hf", "Hf", "Hf", "O", "Hf", "Ni", "O", "Ni", "Hf", "Hf", "Ni", "Hf", "Hf", "Ni", "Hf", "Hf", "Ni", "Hf", "Hf", "Ni", "Hf", "Hf"], "cartesian_positions_angstrom": [[1.248, 3.763, -15.31], [3.804, 2.978, -15.255], [1.123, 6.78, -15.262], [3.628, 7.503, -15.185], [4.216, 5.224, -14.187], [2.194, 0.842, -14.018], [2.628, 3.315, -13.252], [4.659, 7.821, -12.634], [5.017, 2.894, -12.587], [1.957, 5.604, -12.644], [0.79, 0.919, -12.374], [3.201, 0.476, -12.164], [0.591, 4.596, -11.524], [3.382, 3.092, -11.247], [3.403, 6.46, -11.317], [0.98, 7.074, -11.204], [2.182, 1.593, -10.782], [4.86, 5.763, -10.278], [2.384, 7.157, -9.799], [4.931, 2.816, -9.784], [1.634, 0.139, -9.166], [4.22, 4.438, -8.967], [1.498, 5.73, -8.946], [3.915, 1.36, -9.036], [4.145, 7.064, -8.924], [1.754, 2.771, -8.873], [4.941, 8.636, -8.171], [2.488, 4.318, -8.108], [2.496, 1.465, -7.609], [4.979, 5.751, -7.498], [0.748, 1.292, -6.767], [0.758, 7.333, -6.748], [3.437, 8.642, -6.748], [3.244, 5.625, -6.705], [0.974, 4.325, -6.689], [3.267, 3.007, -6.704], [0.008, 2.862, -5.901], [2.487, 7.207, -5.897], [4.983, 0.003, -5.326], [2.499, 4.313, -5.288], [1.731, 8.507, -4.488], [4.232, 1.561, -4.486], [1.512, 2.869, -4.485], [4.229, 4.187, -4.466], [1.736, 5.889, -4.479], [4.009, 7.197, -4.494], [2.492, 1.439, -3.657], [0.0, 5.755, -3.657], [0.0, 2.878, -3.064], [2.492, 7.194, -3.064], [0.757, 4.445, -2.24], [3.249, 2.75, -2.24], [0.979, 1.439, -2.24], [3.249, 0.128, -2.24], [0.757, 7.066, -2.24], [3.471, 5.755, -2.24], [2.492, 4.316, -1.417], [0.0, 0.0, -1.417], [2.492, 1.439, -0.823], [0.0, 5.755, -0.823], [4.228, 1.311, 0.0], [1.736, 3.006, 0.0], [4.005, 4.316, 0.0], [1.736, 5.627, 0.0], [4.228, 7.322, 0.0], [1.513, 8.633, 0.0], [0.0, 2.878, 0.823], [2.492, 7.194, 0.823], [2.492, 4.316, 1.417], [4.984, 8.633, 1.417], [3.249, 5.884, 2.24], [0.757, 4.188, 2.24], [3.471, 2.878, 2.24], [0.757, 1.567, 2.24], [3.249, 8.505, 2.24], [0.979, 7.194, 2.24], [0.0, 5.755, 3.064], [2.492, 1.439, 3.064], [0.0, 2.878, 3.657], [2.492, 7.194, 3.657], [1.735, 2.765, 4.485], [4.235, 4.449, 4.495], [1.518, 5.748, 4.483], [4.228, 7.059, 4.484], [1.73, 0.132, 4.461], [4.007, 1.443, 4.465], [2.497, 4.327, 5.326], [4.987, 8.633, 5.299], [-0.005, 5.756, 5.905], [2.502, 1.451, 5.881], [3.484, 0.025, 6.672], [3.249, 3.015, 6.715], [0.774, 1.31, 6.692], [0.795, 7.301, 6.712], [3.23, 5.618, 6.766], [0.967, 4.327, 6.789], [2.517, 7.262, 7.564], [4.982, 2.835, 7.552], [0.036, 0.042, 8.135], [2.488, 4.261, 8.165], [4.032, 7.203, 8.79], [4.248, 4.142, 8.971], [4.244, 1.574, 8.922], [1.559, 2.835, 9.008], [1.705, 8.46, 8.983], [1.787, 5.83, 9.188], [4.953, 5.778, 9.477], [2.541, 1.33, 9.908], [0.073, 2.929, 10.381], [2.595, 6.984, 10.608], [4.051, 5.909, 11.065], [3.359, 8.593, 11.017], [3.471, 2.427, 11.312], [1.059, 1.51, 11.317], [0.999, 4.109, 11.556], [1.451, 7.035, 12.116], [4.516, 0.725, 12.43], [0.1, 5.526, 12.787], [2.063, 2.795, 12.893], [3.432, 4.386, 13.233], [1.915, 7.966, 13.952], [4.472, 2.864, 14.103], [1.085, 4.145, 14.26], [4.316, 7.385, 14.412], [2.855, 5.234, 15.038], [4.163, 0.968, 15.596], [3.034, 3.033, 16.628], [0.47, 6.706, 16.622], [0.562, 3.71, 16.377], [2.954, 7.483, 16.619], [1.672, 0.933, 17.45], [3.001, 5.241, 18.105], [1.708, 7.361, 18.968], [4.237, 2.414, 18.904], [4.191, 8.113, 19.022], [1.737, 3.119, 18.928], [0.433, 5.244, 19.892], [1.625, 0.915, 20.513]]}}], "notes_on_the_results": {"notes": ["in cells 1 and 2 one or more of the contact's atoms have at least four O neighbours, as in their oxide, which the mixed layer's thickness can miss; the barrier is that of this reacted interface", "in cells 1 and 2 the two interfaces together hold much more O than the semiconductor's formula gives, as the search could add and remove atoms; a real contact with less O to draw on could have another barrier", "at electron barriers under 0.27 eV the Fermi level is inside r²SCAN's own conduction band, whose electrons may hold the barrier up", "in all of its cells the two crystals have mixed, so the interface isn't abrupt: the barrier there is that of the mixed layer found, and not of the contact's own crystal and face, and the interface energy includes the heat of that reaction, as far as this thin cell and short search let it go", "the search could add or remove atoms at the chemical potentials given, as if from a reservoir, and the interface energy includes what that gained; had the two crystals been their only source, with pure elements left over, the same cells would give −1.75 J/m², or less if those elements reacted in turn"]}, "run_times": ["structure search with the learned potential PET-MAD, 2 runs (133 to 138 atoms): 469 to 922 s each on 16 vCPUs (AMD EPYC, Intel Xeon).", "r²SCAN relaxation in our DFT code, 2 runs (133 to 138 atoms): 382 to 636 s each on 16 vCPUs (AMD EPYC).", "r²SCAN single point in our DFT code (133 atoms): 892 s on 16 vCPUs (AMD EPYC).", "r²SCAN single point in our DFT code (138 atoms): 252 s on 16 vCPUs (AMD EPYC)."]}